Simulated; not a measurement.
{"subject": "Diffusion of one Au adatom at an A step (with a square microfacet) of Al(111)", "series": ["Adatoms at an A step (with a square microfacet) of Al(111), in which the adatom changes", "Au adatoms at an A step (with a square microfacet) of metals' close-packed faces, in which the substrate's metal changes"], "substrate": "The cell has Al₈₀ and one adatom, in 11.28 × 11.63 Å at 90°, and is 24.7 Å high. It was cut from the fcc crystal (a = 3.990 Å in r²SCAN+rVV10), with close-packed rows along x, and its lowest 40 atoms are held. The slab is the vicinal (3 2 2) face, whose straight steps have no kinks and lie only four or five rows apart. The clean slab was relaxed in each semilocal method, also from one random shake, which found nothing lower by over 0.02 eV. No other reconstruction was tried, whatever the real face does.", "method": {"r²SCAN+rVV10": "Plane-wave PAW in the DFT code, with a cutoff of 450 eV (the middle of a smooth one), 3 × 3 k-points centred on Γ, Gaussian smearing of 0.15 eV extrapolated to zero, and a dipole correction. Sites and saddles were run without spin, unless a test of each found a lower magnetic state. Each site and saddle is converged to 0.03 eV/Å on DFT's own forces, and each saddle's DFT curvature along its path is negative or nearly zero, unless a doubt says otherwise. Forces had an SCF tolerance of 1e-6 eV an atom, which is looser than the default. Each energy had the default, and the program's search for lower electronic states.", "PBEsol": "Converged in the same way at its own lattice constant (+0.6%), with a cutoff of 420 eV. Its points began at r²SCAN+rVV10's, and it had no search of its own for other sites or paths.", "RPBE": "Converged in the same way at its own lattice constant (+1.9%), with a cutoff of 420 eV. r²SCAN+rVV10's points didn't give its barriers, so it had a search of its own, from those paths.", "search": "The learned potential PET-MAD-S v1.6.0, corrected to this case's 31 r²SCAN+rVV10 points, proposed the structures. From 19 unlike places it found 8 sites and traced 5 paths between sites, and 5 exchanges with one surface atom, of which DFT followed the lowest if it came within about 0.6 eV of the hops. Every energy here is DFT's, but which sites a saddle joins, and the stability of each point in other directions, rest on that corrected potential.", "left_out": "The energies have no zero-point or thermal part, and no spin–orbit coupling. The cell is neutral, and the surface has no defects but those named."}, "known_errors": ["Against 5 measured barriers along steps, r²SCAN+rVV10's median error is 35% (0.27 eV), and against 10 measured Ehrlich–Schwoebel barriers it is 0.15 eV (120% of their mean size), with 0.68 eV the worst. PBEsol's are 39% and 136%, and RPBE's 30% and 98%. Always guessing the median measured value would err by 18% and 0.05 eV (44%), so both miss our marks. It was noticed afterwards that one measured descent probably counts from a trap at the step's brink. Counted so, r²SCAN+rVV10's median error falls to 0.10 eV (85%), which still misses. Real steps have kinks, at which descent can be easier. On flat faces, mostly of metals, r²SCAN+rVV10's barriers have a median error of 26% against 87 measurements, which misses our mark of 20%.", "Against 26 measured adsorption energies of metal atoms, nearly all on metals, r²SCAN+rVV10's median error is 26% (0.53 eV; always guessing the measured median gives 15%), and it binds too strongly in 21. That misses our mark of 10%.", "A harder search from other starts, begun on another potential, was made for 7 random cases of this sort (1 slower one had not ended, and may do worse). It changed none of 27 barriers by over 0.03 eV, and 1 more had a value in only one of the searches. Rearranged structures are only met by chance, and it met one over 0.1 eV below the usual search's lowest in none of those cases.", "In 4 random cases at steps, one more layer with a finer k-mesh and more vacuum changed barriers by a mean of 0.02 eV (4% of their mean size) and at most 0.05 eV, and adsorption energies by a mean of 0.01 eV (1% or less of their mean size) and at most 0.01 eV. It changed one case's Ehrlich–Schwoebel barriers by more, from +0.09 to -0.06 eV by a hop, and from -0.07 to -0.16 by exchange. Wider terraces weren't tried. "], "meanings": "An adsorption energy is from the clean slab and the free atom, and is negative where the atom binds. The terrace's hop runs along the step, between the first and second rows behind the edge's own. A barrier for descending counts from the lowest site at the brink, or from the terrace's if the brink has none. An Ehrlich–Schwoebel barrier is the descent's saddle less that of the terrace's hop. In an exchange the adatom takes the place of an atom of the edge, and pushes it out to the step's foot. Exchange on the terrace and along the foot isn't covered, though on some (100) faces it is the terrace's easier move.", "energies_eV": {"barrier for hopping on the terrace": {"r²SCAN+rVV10": 0.14, "PBEsol": 0.103, "RPBE": 0.139}, "barrier for hopping along the step's foot": {"r²SCAN+rVV10": 0.509, "PBEsol": 0.483, "RPBE": 0.395}, "barrier for descending by a hop": {"r²SCAN+rVV10": 0.214, "PBEsol": 0.289, "RPBE": 0.153}, "Ehrlich–Schwoebel barrier, by a hop": {"r²SCAN+rVV10": 0.044, "PBEsol": 0.142, "RPBE": -0.044}, "barrier for descending by exchange": {"r²SCAN+rVV10": 0.013, "PBEsol": 0.003, "RPBE": 0.036}, "Ehrlich–Schwoebel barrier, by exchange": {"r²SCAN+rVV10": -0.157, "PBEsol": -0.144, "RPBE": -0.161}, "energy at the step's foot, from the terrace": {"r²SCAN+rVV10": -0.86, "PBEsol": -0.838, "RPBE": -0.564}, "adsorption energy at the step's foot": {"r²SCAN+rVV10": -4.525, "PBEsol": -4.572, "RPBE": -3.414}}, "agreement_between_methods": ["The barrier for hopping along the step's foot spans 0.114 eV among these 3 methods, or 25% of their mean size.", "They disagree on the sign of the Ehrlich–Schwoebel barrier, by a hop.", "The adsorption energy at the step's foot spans 1.158 eV among these 3 methods, or 28% of their mean size.", "Of descent by a hop and descent by exchange, descent by exchange is lower in r²SCAN+rVV10, PBEsol and RPBE."], "rates_per_second": {"about": "At 25, 100, 250 and 400 °C, for crossing one copy of that saddle from the site that its barrier counts from, by transition-state theory with no tunnelling or recrossing. Every method takes r²SCAN+rVV10's prefactors, which treat the adatom alone, on a held slab, as a quantum harmonic oscillator. The prefactors haven't been checked against measurements, and an error of 0.1 eV in a barrier changes a rate 49-fold at 25 °C and 5.6-fold at 400 °C.", "hopping on the terrace": {"prefactor": "1.4e12, 1.4e12, 1.4e12, 1.4e12 (from vibrations of 1.8, 2.0 and 3.1 THz at the site, and 2.6 and 3.1 THz across the saddle)", "note": "The barrier is under 3 kT from 250 °C in PBEsol, and from 400 °C in r²SCAN+rVV10 and RPBE. The motion is then no longer by separate hops, and the rate is only a scale.", "r²SCAN+rVV10": "6.1e9, 1.8e10, 6.4e10, 1.3e11", "PBEsol": "2.6e10, 5.8e10, 1.4e11, 2.4e11", "RPBE": "6.4e9, 1.9e10, 6.5e10, 1.3e11", "fastest_over_slowest": "4.2, 3.2, 2.3, 1.9"}, "hopping along the step's foot": {"prefactor": "2.5e12, 2.5e12, 2.5e12, 2.5e12 (from vibrations of 2.5, 2.5 and 2.8 THz at the site, and 2.2 and 3.1 THz across the saddle)", "r²SCAN+rVV10": "6.2e3, 3.3e5, 3.1e7, 3.8e8", "PBEsol": "1.7e4, 7.4e5, 5.5e7, 6.0e8", "RPBE": "5.2e5, 1.1e7, 3.9e8, 2.7e9", "fastest_over_slowest": "85, 35, 13, 7.1"}, "descending by a hop": {"prefactor": "1.6e12, 1.6e12, 1.6e12, 1.6e12 (from vibrations of 1.8, 2.2 and 3.1 THz at the site, and 2.4 and 3.2 THz across the saddle)", "note": "The barrier is under 3 kT from 400 °C in RPBE. The motion is then no longer by separate hops, and the rate is only a scale.", "r²SCAN+rVV10": "3.9e8, 2.1e9, 1.4e10, 4.0e10", "PBEsol": "2.1e7, 2.0e8, 2.6e9, 1.1e10", "RPBE": "4.2e9, 1.4e10, 5.4e10, 1.1e11", "fastest_over_slowest": "2.0e2, 69, 20, 10"}, "descending by exchange": {"prefactor": "1.4e12, 1.4e12, 1.4e12, 1.4e12 (assumed to be that for hopping on the terrace, so these rates may be tenfold off or more)", "note": "The barrier is under 3 kT from 25 °C in r²SCAN+rVV10, PBEsol and RPBE. The motion is then no longer by separate hops, and the rate is only a scale.", "r²SCAN+rVV10": "8.6e11, 9.5e11, 1.1e12, 1.1e12", "PBEsol": "1.3e12, 1.3e12, 1.3e12, 1.3e12", "RPBE": "3.5e11, 4.6e11, 6.4e11, 7.6e11", "fastest_over_slowest": "3.6, 2.8, 2.1, 1.8"}}, "sites_and_saddles_in_r²SCAN+rVV10": {"terrace site": {"nearest_neighbours_A": "1 Al at 2.48, 1 Al at 2.49, 1 Al at 2.50", "distance_beyond_the_edge's_row_A": -4.0, "height_over_the_edge's_row_A": 1.79, "most_displaced_atom_of_the_slab": "Al, by 0.15 Å", "adatom's_Hirshfeld_moment_muB": 0.0, "change_in_the_work_function_eV": 0.02, "atoms_around_the_adatom_A": "Au 0.00 0.00 0.00; Al 1.53 0.50 -1.90; Al -1.53 0.50 -1.89; Al 0.00 -2.07 -1.40; Al 0.00 2.81 -2.37; Al 2.83 -1.97 -1.46; Al -2.84 -1.97 -1.46"}, "saddle on the terrace": {"energy_over_the_terrace_site_eV": 0.14, "nearest_neighbours_A": "2 Al at 2.43, 1 Al at 2.68", "distance_beyond_the_edge's_row_A": -3.48, "height_over_the_edge's_row_A": 1.69, "most_displaced_atom_of_the_slab": "Al, by 0.31 Å", "adatom's_Hirshfeld_moment_muB": 0.0, "change_in_the_work_function_eV": 0.07, "adatom's_rough_share_of_the_motion_along_the_path": 0.77, "atoms_around_the_adatom_A": "Au 0.00 0.00 0.00; Al 0.70 1.15 -2.02; Al -0.99 -1.67 -1.47; Al 1.91 -1.37 -1.30; Al -2.17 0.95 -1.77; Al 0.57 -1.08 -3.82; Al 0.55 -3.86 -0.99; Al 3.46 0.99 -1.95"}, "site at the brink": {"energy_over_the_terrace_site_eV": -0.03, "nearest_neighbours_A": "2 Al at 2.46, 1 Al at 2.52", "distance_beyond_the_edge's_row_A": -0.57, "height_over_the_edge's_row_A": 1.71, "most_displaced_atom_of_the_slab": "Al, by 0.24 Å", "adatom's_Hirshfeld_moment_muB": 0.0, "change_in_the_work_function_eV": 0.01, "atoms_around_the_adatom_A": "Au 0.00 0.00 0.00; Al 1.62 -1.02 -1.55; Al -1.62 -1.02 -1.55; Al 0.00 1.48 -2.04; Al 2.85 1.45 -2.08; Al -2.85 1.45 -2.08; Al 0.00 -0.63 -3.90"}, "saddle of the descent by a hop": {"energy_over_the_terrace_site_eV": 0.185, "nearest_neighbours_A": "2 Al at 2.42", "distance_beyond_the_edge's_row_A": 0.69, "height_over_the_edge's_row_A": 1.72, "most_displaced_atom_of_the_slab": "Al, by 0.17 Å", "adatom's_Hirshfeld_moment_muB": 0.0, "change_in_the_work_function_eV": -0.04, "adatom's_rough_share_of_the_motion_along_the_path": 0.96, "atoms_around_the_adatom_A": "Au 0.00 0.00 0.00; Al -1.58 0.32 -1.81; Al 1.58 0.32 -1.81; Al 0.00 2.65 -2.32; Al 0.00 0.58 -4.18; Al 1.41 -1.81 -3.61; Al -1.41 -1.81 -3.61"}, "saddle of the descent by exchange": {"energy_over_the_terrace_site_eV": -0.017, "nearest_neighbours_A": "1 Al at 2.43, 2 Al at 2.48", "distance_beyond_the_edge's_row_A": -0.6, "height_over_the_edge's_row_A": 1.57, "most_displaced_atom_of_the_slab": "Al, by 0.57 Å", "adatom's_Hirshfeld_moment_muB": 0.0, "change_in_the_work_function_eV": 0.03, "adatom's_rough_share_of_the_motion_along_the_path": 0.39, "atoms_around_the_adatom_A": "Au 0.00 0.00 0.00; Al -1.52 -1.29 -1.40; Al 1.83 -0.94 -1.37; Al 0.35 1.53 -1.92; Al -2.51 1.39 -1.88; Al 0.29 -0.63 -3.75; Al 3.17 1.48 -1.94"}, "site at the step's foot": {"energy_over_the_terrace_site_eV": -0.86, "nearest_neighbours_A": "2 Al at 2.52, 2 Al at 2.59, 1 Al at 2.67", "distance_beyond_the_edge's_row_A": 2.1, "height_over_the_edge's_row_A": -0.35, "most_displaced_atom_of_the_slab": "Al, by 0.25 Å", "adatom's_Hirshfeld_moment_muB": 0.0, "change_in_the_work_function_eV": 0.05, "atoms_around_the_adatom_A": "Au 0.00 0.00 0.00; Al -1.54 -0.03 -2.00; Al 1.54 -0.03 -2.00; Al 1.48 2.13 -0.02; Al -1.48 2.13 -0.02; Al 0.00 -2.37 -1.23; Al 0.00 2.40 -2.48; Al -2.84 -2.44 -1.47; Al 2.84 -2.44 -1.47"}, "saddle along the step's foot": {"energy_over_the_terrace_site_eV": -0.351, "nearest_neighbours_A": "1 Al at 2.43, 1 Al at 2.58, 1 Al at 2.65, 1 Al at 2.69", "distance_beyond_the_edge's_row_A": 2.8, "height_over_the_edge's_row_A": -0.42, "most_displaced_atom_of_the_slab": "Al, by 0.38 Å", "adatom's_Hirshfeld_moment_muB": 0.0, "change_in_the_work_function_eV": 0.05, "adatom's_rough_share_of_the_motion_along_the_path": 0.82, "atoms_around_the_adatom_A": "Au 0.00 0.00 0.00; Al 0.29 0.75 -2.29; Al -1.23 -1.77 -1.41; Al 0.26 2.63 -0.14; Al 1.61 -1.67 -1.36; Al -2.58 0.66 -1.94; Al 3.10 0.68 -1.98; Al -2.61 2.78 -0.14; Al 3.09 2.79 -0.15; Al -1.18 3.09 -2.58"}}, "clean_surface": {"work_function_eV": {"r²SCAN+rVV10": 4.23, "PBEsol": 4.17, "RPBE": 4.04}}, "free_atom": {"moment_muB": {"r²SCAN+rVV10": 1.0, "PBEsol": 1.0, "RPBE": 1.0}}, "run_times": ["r²SCAN+rVV10 relaxation of a bulk metal in the DFT code (1 atoms): 7 s on 8 vCPUs (AMD EPYC).", "r²SCAN+rVV10 relaxation of a clean slab (80 atoms): 116 s on 16 vCPUs (AMD EPYC).", "search for sites and paths on the learned potential PET-MAD-S v1.6.0 (81 atoms): 667 s on 8 vCPUs (AMD EPYC).", "r²SCAN+rVV10 single points that steer the search in the DFT code, 4 runs (81 atoms): 69 to 101 s each on 16 vCPUs (AMD EPYC).", "search for sites and paths on the learned potential PET-MAD-S v1.6.0, corrected to the DFT points so far, 6 runs (81 atoms): 449 to 816 s each on 8 vCPUs (AMD EPYC, Intel Xeon).", "r²SCAN+rVV10 points that settle a minimum, and its search for lower states, in the DFT code, 4 runs (81 atoms): 148 to 318 s each on 16 vCPUs (AMD EPYC, Intel Xeon).", "r²SCAN+rVV10 points that settle a saddle, and its search for lower states, in the DFT code, 4 runs (81 atoms): 309 to 544 s each on 16 vCPUs (Intel Xeon).", "r²SCAN+rVV10 single point of a clean slab, with the search for lower states, in the DFT code (80 atoms): 119 s on 16 vCPUs (AMD EPYC).", "r²SCAN+rVV10 states of a free atom in the DFT code (1 atoms): 21 s on 8 vCPUs (AMD EPYC).", "r²SCAN+rVV10 single points for the adatom's vibrations in the DFT code, 6 runs (81 atoms): 96 to 166 s each on 16 vCPUs (AMD EPYC, Intel Xeon).", "PBEsol relaxation of a bulk metal in the DFT code (1 atoms): 5 s on 8 vCPUs (AMD EPYC).", "PBEsol relaxation of a clean slab, 2 runs (80 atoms): 12 to 68 s each on 16 vCPUs (AMD EPYC).", "PBEsol single point of a clean slab, with the search for lower states, in the DFT code (80 atoms): 74 s on 16 vCPUs (AMD EPYC).", "PBEsol states of a free atom in the DFT code (1 atoms): 10 s on 8 vCPUs (AMD EPYC).", "PBEsol points that settle a minimum, and its search for lower states, in the DFT code, 3 runs (81 atoms): 86 to 357 s each on 16 vCPUs (AMD EPYC, Intel Xeon).", "PBEsol points that settle a saddle, and its search for lower states, in the DFT code, 4 runs (81 atoms): 87 to 321 s each on 16 vCPUs (AMD EPYC, Intel Xeon).", "RPBE relaxation of a bulk metal in the DFT code (1 atoms): 6 s on 8 vCPUs (AMD EPYC).", "RPBE relaxation of a clean slab, 2 runs (80 atoms): 13 to 66 s each on 16 vCPUs (AMD EPYC).", "RPBE single point of a clean slab, with the search for lower states, in the DFT code (80 atoms): 107 s on 16 vCPUs (AMD EPYC).", "RPBE states of a free atom in the DFT code (1 atoms): 9 s on 8 vCPUs (AMD EPYC).", "RPBE points that settle a minimum, and its search for lower states, in the DFT code, 4 runs (81 atoms): 78 to 188 s each on 16 vCPUs (AMD EPYC, Intel Xeon).", "RPBE points that settle a saddle, and its search for lower states, in the DFT code, 4 runs (81 atoms): 98 to 328 s each on 16 vCPUs (AMD EPYC, Intel Xeon).", "RPBE single points that steer the search in the DFT code, 3 runs (81 atoms): 46 to 76 s each on 16 vCPUs (AMD EPYC, Intel Xeon)."]}